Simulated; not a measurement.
{"formula": "ScTaSbO6", "space_group": "P4_2nm", "property": "electric field gradients and quadrupole couplings", "method": {"name": "r²SCAN", "program": "dft", "known_error": "In our tests on 74 crystals, 83 quadrupole couplings of various elements lay typically 10% from the measured ones, and within 25% four times in five, though small ones can be far off."}, "notes": ["The gradients are for atoms at rest. Vzz is the tensor's principal value of largest size. A coupling is the size of eQVzz/h, for the isotope's tabulated quadrupole moment Q (Stone, IAEA, INDC(NDS)-0833, 2021). A site's number counts its element's sites in the structure's order.", "Spin–orbit coupling is left out, which can move the gradients at and beside Ta and Sb. In our tests it moved some heavy elements' by next to nothing, and Bi's in Bi₂Se₃ by over half."], "caution": "Some of these results are doubtful; see the notes after them.", "values": {"sites": {"Sc": {"Vzz_1e21_V_per_m2": 2.52, "asymmetry": 0.15, "isotope": "45Sc", "quadrupole_coupling_size_MHz": 13.4, "highest_NQR_line_MHz": 2.87}, "Ta": {"Vzz_1e21_V_per_m2": -19.7, "asymmetry": 0.46, "isotope": "181Ta", "quadrupole_coupling_size_MHz": 1509, "highest_NQR_line_MHz": 316}, "Sb": {"Vzz_1e21_V_per_m2": 3.4, "asymmetry": 0.44, "Vzz_axis": "at right angles to c", "isotope": "121Sb", "quadrupole_coupling_size_MHz": 44.7, "highest_NQR_line_MHz": 12.9}, "O1": {"Vzz_1e21_V_per_m2": 7.95, "asymmetry": 0.36, "isotope": "17O", "quadrupole_coupling_size_MHz": 4.92, "highest_NQR_line_MHz": 1.44}, "O2": {"Vzz_1e21_V_per_m2": 6.7, "asymmetry": 0.39, "isotope": "17O", "quadrupole_coupling_size_MHz": 4.15, "highest_NQR_line_MHz": 1.21}, "O3": {"Vzz_1e21_V_per_m2": 7.11, "asymmetry": 0.57, "isotope": "17O", "quadrupole_coupling_size_MHz": 4.4, "highest_NQR_line_MHz": 1.25}}}, "structure": {"cell": {"a": 4.777, "c": 9.59}, "sites": [["Sc", "2a", 0, 0, 0], ["Ta", "2a", 0, 0, 0.3326], ["Sb", "2a", 0, 0, 0.6673], ["O", "4c", 0.193, 0.193, 0.1708], ["O", "4c", 0.1906, 0.1906, 0.4894], ["O", "4c", 0.2031, 0.2031, 0.8297]], "relaxed_in": "r²SCAN", "starting_structure": "a calculated one from the Alexandria database"}, "ground_state": {"method": "r²SCAN", "program": "dft", "energy_above_hull_meV_per_atom": 125, "magnetic_order": "none"}, "notes_on_the_results": {"notes": ["By Löwdin's projections, Sb's p orbital along the axis of Vzz holds 0.55 electrons, and the two across it 0.57 each on average. These counts move charge from anions to cations, so they compare only between sites with like neighbours, and to about 0.03 electron. In our tests an imbalance of under 0.2 electron followed the gradient poorly.", "At Sc, Ta, O1, O2 and O3, a coarser mesh of k-points may change the gradient by up to a quarter, or by 0.04 × 10²¹ V/m² where it is small.", "The remaining notes are on the crystal's structure and ground state.", "By the formula's charges, its Sb has a partly filled s shell, so in the real crystal those ions may split into two valences and open a gap. In our tests BaBiO₃, SrBiO₃ and BiO₂ were metals with one Bi site, but had gaps in lower forms with two."]}, "run_times": {"this_property": ["r²SCAN single point with electric field gradients (18 atoms, 968 k-points): 16 s on 16 vCPUs (AMD EPYC).", "r²SCAN single point with electric field gradients (18 atoms, 432 k-points): 35 s on 4 vCPUs (AMD EPYC).", "r²SCAN single point (18 atoms, 432 k-points): 59 s on 4 vCPUs (AMD EPYC).", "Together these used 11 vCPU-minutes."]}}